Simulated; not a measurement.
{"formula": "LaScPd3", "space_group": "P2_1/c", "property": "electric field gradients and quadrupole couplings", "method": {"name": "r²SCAN", "program": "our DFT code", "known_error": "In our tests on 74 crystals, 83 quadrupole couplings of various elements lay typically 10% from the measured ones, and within 25% four times in five, though small ones can be far off."}, "notes": ["The gradients are for atoms at rest. Vzz is the tensor's principal value of largest size. A coupling is the size of eQVzz/h, for the isotope's tabulated quadrupole moment Q (Stone, IAEA, INDC(NDS)-0833, 2021). A site's number counts its element's sites in the structure's order."], "caution": "Some of these results are doubtful; see the notes after them.", "values": {"sites": {"La": {"Vzz_1e21_V_per_m2": 6.72, "asymmetry": 0.44, "isotope": "139La", "quadrupole_coupling_size_MHz": 33.5, "highest_NQR_line_MHz": 7.03}, "Sc": {"Vzz_1e21_V_per_m2": 1.93, "asymmetry": 0.89, "Vzz_axis": "at 53° to its shortest bond (to Pd)", "isotope": "45Sc", "quadrupole_coupling_size_MHz": 10.2, "highest_NQR_line_MHz": 2.01}, "Pd1": {"Vzz_1e21_V_per_m2": 12.9, "asymmetry": 0.93, "isotope": "105Pd", "quadrupole_coupling_size_MHz": 205, "highest_NQR_line_MHz": 54.9}, "Pd2": {"Vzz_1e21_V_per_m2": 11.3, "asymmetry": 0.81, "isotope": "105Pd", "quadrupole_coupling_size_MHz": 180, "highest_NQR_line_MHz": 49.2}, "Pd3": {"Vzz_1e21_V_per_m2": 8.37, "asymmetry": 0.29, "isotope": "105Pd", "quadrupole_coupling_size_MHz": 134, "highest_NQR_line_MHz": 39.4}}}, "structure": {"cell": {"a": 9.848, "b": 5.61, "c": 7.268, "beta": 94.8}, "sites": [["La", "4e", 0.1318, 0.1301, 0.1993], ["Sc", "4e", 0.445, 0.6499, 0.6733], ["Pd", "4e", 0.113, 0.6478, 0.0468], ["Pd", "4e", 0.2872, 0.5664, 0.3648], ["Pd", "4e", 0.3701, 0.1004, 0.511]], "relaxed_in": "r²SCAN", "starting_structure": "a calculated one from the Alexandria database"}, "ground_state": {"method": "r²SCAN", "program": "our DFT code", "energy_above_hull_meV_per_atom": 61, "magnetic_order": "none"}, "notes_on_the_results": {"notes": ["The gradient at Pd1, Pd2 and Pd3 is what is left of large parts that cancel. In our repeats of gradients over 0.3 × 10²¹ V/m² that passed our other checks, our DFT code's and VASP's sizes differed by over a quarter at 3 of 36 sites of Pd and 12 of 55 of Pt.", "At La, Pd1, Pd2 and Pd3, a coarser mesh of k-points may change the gradient by up to a quarter, or by 0.04 × 10²¹ V/m² where it is small.", "Where the asymmetry is near 1, Vzz's sign and axis say little."]}, "run_times": {"this_property": ["Our DFT code, r²SCAN single point with electric field gradients, 2 runs (20 atoms): 54 s (240 k-points) and 81 s (480 k-points) on 16 vCPUs (Intel Xeon)."]}}